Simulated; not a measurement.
{"formula": "Tm3Al2", "space_group": "P4_2/mnm", "property": "barrier to an atom's migration", "of": {"atom": "Tm", "mechanism": "interstitial", "path": "the easiest that leads in all three directions"}, "method": {"name": "r²SCAN in a supercell, on paths from nudged elastic bands in the learned potential PET-OMat", "program": "Our DFT code, with UPET 0.3.1 and ASE 3.30 for the paths", "known_error": ""}, "notes": ["The barrier is the least energy, above the lowest form of one isolated interstitial, at which the hops that were found join into one network in three directions. The energy to make the interstitial, its binding to other defects, and zero-point motion are left out.", "The supercell has 80 atoms and repeats every 13.7 Å, with the crystal's lattice held. The interstitial is neutral, since the crystal is a metal.", "The potential's own figures, the hops' lengths and the size corrections come from structures that the learned potential PET-OMat relaxed and DFT didn't. The potential was trained on PBE.", "Each energy has its own size correction, for the strain between the defect and its periodic copies, which the potential finds in a cell of 320 atoms.", "PET-OMat takes no spins as input, and learned mostly from parallel ones.", "The search follows a limited number of forms and hops, and can miss a lower path.", "Fixed settings of the search for hops, unless a run says otherwise: BFGS relaxes the defect's forms to 0.015 eV/Å or for 150 steps, whichever comes first. Each hop is first relaxed halfway along, in up to 5 of the roomiest ways past the atoms in between. Only hops that may bear on a barrier, and a few more, get a band, by one of those ways. Another way gets one only if its middle lies below that band's top, so a lower way can be missed. A band starts with 5 to 9 images between its ends, and has springs of 1 eV/Å² and the improved tangent. FIRE moves it to 0.3 eV/Å or for 25 steps, and then, with its top image climbing and looser limits for the others, to 0.04 eV/Å or for 80 steps. A band that passes a resting place is split there. A top image that hasn't settled is then moved on its own, by BFGS. A hop is given up if its ends relax to other places, if over 0.12 eV/Å is left on its top image, or if an atom jumps over 2.2 Å between images. In a larger cell BFGS relaxes each form and saddle to 0.01 eV/Å or for 110 steps, with a saddle kept from moving along its unstable mode, or along its band if none is found. It counts as lost there if its fastest atom's distance to one of its 4 nearest neighbours changes by over 0.3 Å. Any band still running 120 minutes into the search is stopped, and so is any relaxation at 180 minutes.", "Fixed settings of the denser bands in PET-OMat: up to 12 hops that still have no saddle, and may decide the easiest path or the barrier that was asked for, get such bands from two starts, and keep the lower. Those have 7 to 35 images between their ends, whatever number the run has set, and springs of 5 eV/Å². FIRE moves them whole for up to 250 steps, and only then do their top images climb, by BFGS. They are given up 220 minutes into the search, and in this potential the search's other two limits on time are 180 minutes longer than usual.", "Fixed settings of DFT's correction of a hop: it takes up to 10 quasi-Newton steps, which start from the potential's force constants and move no atom over 0.2 Å. They end once the next is predicted to change the energy by under 0.02 eV, or 0.06 after the last that is allowed, and that change is added. A saddle whose first forces reach 0.15 eV/Å (rms) is also tested by a step off it, if any step is left.", "The remaining notes are on the crystal's structure and ground state.", "Tm is calculated as trivalent, with its 4f electrons held in the core, so their moment and levels are left out. Its PAW file is pslibrary's, regenerated with an added f projector that was set by agreement with VASP."], "caution": "Some of these results are doubtful; see the notes after them.", "values": {"barrier_in_all_three_directions_eV": 0.27, "hops_calculated_in_DFT": [{"between": "form A and form A", "atoms_move_by_Å": [2.17, 2.17], "saddle_above_the_lowest_form_eV": 0.21}, {"between": "form A and form A", "atoms_move_by_Å": [2.1, 2.1], "saddle_above_the_lowest_form_eV": 0.27}], "energy_above_the_lowest_form_eV": {"form A": 0.0, "form B": 0.29}, "neighbours_of_the_atom_that_moves_farthest": {"at_the_limiting_saddle": "4 Tm at 2.86 to 3.19 Å and 4 Al at 3.09 to 3.53 Å", "nearest_other_atom_there": "Tm at 3.42 Å"}, "size_correction_in_the_barrier_eV": 0.0, "by_the_learned_potential_alone": {"barrier_in_all_three_directions_eV": 0.22, "energies_along_the_limiting_hop_without_size_correction_eV": [0.0, 0.07, 0.16, 0.21, 0.17, 0.08, 0.01], "limiting_hop_bows_by_Å": 0.3}}, "structure": {"cell": {"a": 8.08, "c": 7.498}, "sites": [["Tm", "4d", 0, 0.5, 0.25], ["Tm", "4f", 0.1518, 0.1518, 0], ["Tm", "4g", 0.2985, 0.7015, 0], ["Al", "8j", 0.3809, 0.3809, 0.1984]], "relaxed_in": "r²SCAN", "starting_structure": "a calculated one from the Materials Project"}, "ground_state": {"method": "r²SCAN", "program": "our DFT code", "energy_above_hull_meV_per_atom": 11, "magnetic_order_without_4f_moments": "antiferromagnetic"}, "notes_on_the_results": {"notes": ["As the potential relaxes it, without DFT, the interstitial can rest in several forms. Form A is at (0.01, 0.38, 0.00), with 4 Tm at 2.85 to 2.98 Å and 4 Al at 3.12 to 3.21 Å. Form B, which is 0.12 eV higher, is at (0.38, 0.38, 0.21), with 3 Al at 2.91 to 3.12 Å and 8 Tm at 3.12 to 3.46 Å (1 atom of Al has moved 2.9 Å).", "The supercell's net moment is 0.6 μB with the interstitial at rest, and 0.7 at the saddle. Each was started from one pattern of spins, and other states of the spins or orbitals, which weren't searched, could shift the barrier.", "On the potential's interstitial and saddle, r²SCAN found forces of 0.09 eV/Å (rms). Relaxing them in r²SCAN moved atoms by up to 0.12 Å. That took 1 step for the interstitial and 3 steps for the saddle.", "Of 30 candidate hops, the potential has a finished band for 8. With no correction for the cell's size, it has the limiting hop's top at 0.21 eV. The lowest hop that this calculation left to the potential is one from form A to form A, of 1.93 Å in the ab plane, with its top at 0.32 eV. Those with no finished band include one from form A to form B, in which 2 atoms move, by 3.02 and 2.17 Å, whose roughly relaxed middle lies at 0.21 eV.", "The easiest path takes 0.27 eV, by a calculation that rests partly on structures which only the potential relaxed.", "In the supercell the potential has 0.21 eV for the saddle that limits its own easiest path, and on the same structures, with no atom moved, a second potential, MACE-MPA-0, has 0.17 eV.", "The remaining notes are on the crystal's structure and ground state.", "Only some starts reach its moments, and DFT often gives such a metal moments that the real one lacks, so this one's may not be real. In the real crystal, ordered 4f spins can induce such weak moments, and set their order."]}, "run_times": {"this_property": ["The learned potential PET-OMat, relaxations and nudged elastic bands for an interstitial's hops, then single points of the smaller cell in MACE-MPA-0 (81 atoms, at least 8 paths, minima and saddles relaxed again with 321 atoms): 1.8 h on 16 vCPUs (Intel Xeon).", "The learned potential PET-OMat, finite-difference Hessian to precondition DFT's steps, 4 runs (81 atoms): 65 to 70 s each on 4 vCPUs (AMD EPYC), summing to 4.5 min.", "Our DFT code, r²SCAN single point, 12 runs (81 atoms, 3×3×3 k-mesh, spin-polarised): 14 to 29 min each on 16 vCPUs (Intel Xeon), summing to 4.2 h.", "Together these used 97 vCPU-hours."]}}